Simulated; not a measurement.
{"formula": "V3C2P", "space_group": "P6_3/mmc", "property": "orbital make-up of the electronic states", "method": {"name": "r²SCAN, with Löwdin's projections of the states", "program": "our DFT code", "known_error": "In our tests on 61 crystals, our DFT code and VASP agreed within 0.05 eV on a centre and 1 point on a share nine times in ten, but another choice of orbitals often changes a share by 10 to 60% of itself, and typically moves a centre by 0.1 eV, or by 0.3 for an early metal's d and 0.7 for a metal's p."}, "notes": ["Our DFT code projects the states on free atoms' orbitals, made orthogonal by Löwdin's method, and our own script averages over energy, so counts and shares are approximate.", "A shell's centre is the mean energy of the middle 80% of its filled states, over all its element's atoms, and its marks are the means around their 10% and 90% points. Its count includes its share of the bonds, so a formally empty shell has one too.", "Energies are from the Fermi level, and states are counted down to −17 eV. A shell may have gaps between its marks, so its centre is a mean and needn't be a level. Weight in a distant band can pull a mark far out, and the centre too.", "Densities of states are of both spins, and are converged to about 5%, except beside narrow peaks and in dips. Those at the Fermi level are averaged over about 0.1 eV, so beside a steep edge they take in its tail.", "The rest of the states lies in shells that aren't named, such as most elements' outer s, or in no orbital, as between the atoms. Most metals' empty p shells aren't projected on, so their neighbours' counts and shares take in part of that weight."], "values": {"filled_shells": {"V 3d": {"electrons_per_atom": 3.9, "centre_eV": -3.44, "lower_mark_eV": -8.0, "upper_mark_eV": -0.5}, "C 2p": {"electrons_per_atom": 3.3, "centre_eV": -4.75, "lower_mark_eV": -6.6, "upper_mark_eV": -3.1}, "P 3p": {"electrons_per_atom": 3.6, "centre_eV": -4.62, "lower_mark_eV": -7.6, "upper_mark_eV": -1.8}}, "states_at_the_fermi_level_per_eV_per_atom": 0.67, "mean_states_per_eV_per_atom_in_ranges_from_the_fermi_level": {"−1.5 to 0 eV": 0.39, "−0.3 to 0 eV": 0.61, "0 to 0.3 eV": 0.75, "0 to 1.5 eV": 1.01}, "shares_at_the_fermi_level_percent": {"V 3d": 88, "C 2p": 6, "P 3p": 3, "the rest": 3}, "states_at_the_fermi_level_per_eV_per_atom_of_its_element": {"V 3d": 1.18, "C 2p": 0.12, "P 3p": 0.13}}, "structure": {"cell": {"a": 3.022, "c": 15.647}, "sites": [["V", "2a", 0, 0, 0], ["V", "4f", "1/3", "2/3", 0.1429], ["C", "4f", "1/3", "2/3", 0.5763], ["P", "2b", 0, 0, 0.25]], "relaxed_in": "r²SCAN", "starting_structure": "a calculated one from the Open Quantum Materials Database"}, "ground_state": {"method": "r²SCAN", "program": "our DFT code", "energy_above_hull_meV_per_atom": 60, "magnetic_order": "none"}, "notes_on_the_results": {"notes": ["Within 1.5 eV of the Fermi level the density of states, per eV and atom and averaged over about 0.1 eV, is highest (1.59) at +1.10 eV. Within 1.5 eV of the Fermi level it is lowest (0.16) at −0.90 eV."]}, "run_times": {"this_property": ["Our DFT code, r²SCAN single point with density of states (12 atoms, 507 k-points, 3,125-point k-mesh for the density of states): 11 s on 16 vCPUs (Intel Xeon)."]}}